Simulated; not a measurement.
{"formula": "MnGa2", "space_group": "P4/mmm", "property": "phonon spectrum", "method": {"name": "harmonic phonons by finite displacements in r²SCAN", "program": "The DFT code for the forces and phonopy 4.13 for the interpolation, with our own scripts for the force constants and sums", "known_error": "In our tests on crystals that r²SCAN makes magnetic metals, the highest optical frequency at Γ, without any longitudinal shift, was typically 4% from the measured one and at worst 19% (12 crystals), but it gave a stable ferromagnet (hcp Co) a large imaginary mode in two programs."}, "notes": ["The force constants are from frozen waves at 10 distinct wavevectors, on a superlattice that is at least 10 Å across.", "The electrons are smeared by 0.15 eV, which weakens any anomaly that comes from the Fermi surface.", "The sums over the modes are given whether or not the crystal survives to each temperature, and leave out anharmonicity, thermal expansion, the electrons' part and the spins' part.", "The k-points can move a metal's low modes far: in our tests a denser mesh raised one by half in one metal, and made a large imaginary one real in another.", "An instability that the Fermi surface causes between the calculated wavevectors could be missed, as could a weak one to a uniform strain.", "The Debye temperature is that of a Debye spectrum with the same mean frequency, and can lie far from the usual one, which rests on the sound waves.", "The dispersion's lines are in the reciprocal axes of the conventional cell, and run from Γ up to the wave that doubles the primitive cell. A point with * is interpolated, which is least sure for the lowest branches, and can make a real mode imaginary.", "The remaining notes are on the crystal's structure and ground state.", "r²SCAN can give a metal moments that are too large, or that the real one lacks, and can choose the wrong order."], "values": {"has_imaginary_modes": false, "highest_frequency_cm-1": 322, "optical_frequencies_at_gamma_cm-1": [122, 122, 128, 216, 296, 296], "frequencies_at_zone_boundary_cm-1": {"X": [58, 87, 98, 102, 118, 185, 207, 258, 298], "M": [61, 114, 118, 118, 167, 191, 192, 252, 252], "A": [63, 94, 170, 189, 189, 198, 293, 293, 322], "Z": [70, 70, 199, 209, 209, 224, 224, 226, 277], "R": [78, 83, 184, 187, 207, 217, 219, 299, 305]}, "dispersion_cm-1": {"(ζ, 0, 0)": {"ζ = 0": [0, 0, 0, 122, 122, 128, 216, 296, 296], "ζ = 1/8*": [15, 29, 44, 119, 124, 127, 215, 286, 296], "ζ = 1/4*": [33, 56, 83, 111, 125, 138, 212, 268, 296], "ζ = 3/8*": [50, 77, 99, 103, 121, 169, 209, 259, 297], "ζ = 1/2": [58, 87, 98, 102, 118, 185, 207, 258, 298]}, "(ζ, ζ, 0)": {"ζ = 0": [0, 0, 0, 122, 122, 128, 216, 296, 296], "ζ = 1/8*": [40, 41, 48, 120, 123, 127, 214, 285, 287], "ζ = 1/4": [74, 78, 85, 118, 123, 141, 207, 268, 269], "ζ = 3/8*": [68, 106, 113, 119, 141, 175, 198, 256, 257], "ζ = 1/2": [61, 114, 118, 118, 167, 191, 192, 252, 252]}, "(0, 0, ζ)": {"ζ = 0": [0, 0, 0, 122, 122, 128, 216, 296, 296], "ζ = 1/8*": [47, 47, 92, 126, 126, 144, 230, 291, 291], "ζ = 1/4*": [71, 71, 146, 146, 157, 180, 256, 276, 276], "ζ = 3/8*": [73, 73, 180, 180, 190, 213, 250, 250, 272], "ζ = 1/2": [70, 70, 199, 209, 209, 224, 224, 226, 277]}}, "density_of_states": {"bin_width_cm-1": 20, "percent_of_modes": [0, 0, 1, 11, 9, 6, 7, 7, 10, 11, 5, 3, 7, 12, 8, 2, 0]}, "mean_frequency_cm-1": 176, "mean_frequency_by_element_cm-1": {"Mn": 232, "Ga": 149}, "debye_temperature_of_the_mean_frequency_K": 339, "widest_gap_cm-1": 0, "zero_point_energy_meV_per_atom": 32.8, "vibrational_free_energy_meV_per_atom": {"50 K": 32, "100 K": 29, "200 K": 11, "298 K": -18, "600 K": -148, "1000 K": -381}, "vibrational_entropy_J_per_K_mol_atoms": {"50 K": 3.1, "100 K": 10.5, "200 K": 23.5, "298 K": 32.5, "600 K": 49.3, "1000 K": 61.9}, "isochoric_heat_capacity_J_per_K_mol_atoms": {"50 K": 6.6, "100 K": 15.1, "200 K": 21.5, "298 K": 23.3, "600 K": 24.5, "1000 K": 24.8}, "isochoric_specific_heat_at_298_K_J_per_g_K": 0.359, "mean_on_site_force_constant_N_per_m": {"Mn": 186, "Ga": 108}, "rms_displacement_along_one_axis_at_298_K_Å": {"Mn": 0.069, "Ga": 0.094}, "rms_displacement_along_one_axis_at_0_K_Å": {"Mn": 0.039, "Ga": 0.045}, "rms_displacement_by_axis_at_298_K_Å": {"Mn": {"c": 0.062, "perpendicular to c": 0.072}, "Ga": {"c": 0.073, "perpendicular to c": 0.103}}}, "structure": {"cell": {"a": 4.315, "c": 2.627}, "sites": [["Mn", "1a", 0, 0, 0], ["Ga", "2e", 0, 0.5, 0.5]], "relaxed_in": "r²SCAN", "starting_structure": "a calculated one from the Alexandria database"}, "ground_state": {"method": "r²SCAN", "program": "dft", "energy_above_hull_meV_per_atom": 19, "magnetic_order": "antiferromagnetic"}, "notes_on_the_results": {"notes": ["The zone's boundary is listed only where a wave doubles the cell. The softest mode there has 53% of its kinetic energy on Ga and 47% on Mn, and moves the atoms mostly perpendicular to c.", "The spectrum has no gap wider than 6 cm⁻¹.", "The forces are those of its calculated antiferromagnetic order at 0 K."]}, "run_times": {"this_property": ["r²SCAN single point, 5 runs (6 atoms, 1,536 k-points, spin-polarised): 25 s to 2.3 min each on 4 vCPUs (Intel Xeon 6975P-C), summing to 7.9 min.", "r²SCAN single point, 15 runs (spin-polarised): from 37 s (6 atoms, 1,536 k-points) to 2.8 min (24 atoms, 384 k-points) on 16 vCPUs, summing to 23 min.", "r²SCAN single point, 3 runs (spin-polarised): from 7 s (12 atoms, 768 k-points) to 8 s (24 atoms, 384 k-points) on one H100 GPU, summing to 23 s.", "phonopy, phonon spectrum and thermal properties from given force constants (3 atoms): 2 s on 4 vCPUs (Intel Xeon).", "phonopy, phonon density of states from given force constants (3 atoms): 1 s on 4 vCPUs (AMD EPYC).", "phonopy, phonon dispersion from given force constants (3 atoms): 1 s on 4 vCPUs (Intel Xeon).", "Together these used 6.8 vCPU-hours and 23 s of an H100."]}}